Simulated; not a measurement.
{"material": "amorphous SiO₂/largely crystalline HfO₂ with an oxide layer of 50% In and 50% Sn", "family": "dipole layers between amorphous silica and largely crystalline hafnia", "design": {"dopant": "Sn", "codopant": "In", "share": 50}, "added_cations_1e14_per_cm2": {"In": 3.63, "Sn": 3.63}, "method": "Learned potentials made this structure. NEP89 quenched the two films, and PET-MAD relaxed them, and then, with every mass set to 25 u, melted the middle of the stack at 5000 K, held it at 3200 K for 4.5 ps, cooled it to 1400 K in 9 ps and then to 100 K, and relaxed it. r²SCAN at 500 eV (PAW, Γ point, dipole correction) then relaxed it for up to 12 steps, towards 0.12 eV/Å. Atoms tagged 0 stayed where the potentials put them, and those tagged 2 moved as one body. The undoped stacks' and crystalline oxides' values were calculated beforehand in the DFT code, with the same PAW files. A threshold shift is the vacuum step of a blank, which is the same stack with a layer of HfO₂, less this stack's.", "check_against_measurements": "This method missed its check: for six elements, differences between mean shifts were 0.32 V off, where 0.25 was allowed and predicting no change gives 0.44. That supports a large change's direction, and not its size. The other quantities are unchecked. No measured shift was compared for In. No measured shift was compared for Sn.", "limits": "There is no silicon channel, gate metal or fixed charge, and the layer was put at the interface by hand. The potentials have no explicit long-range electrostatics. PET-MAD's energies favour large dipoles more than r²SCAN's do, so it probably exaggerates differences between layers. The slab's free faces can set its gap. The melt's height is fixed by an assumed volume for each oxide, which the added thickness mostly repeats.", "note": "This is one small glass. Its step scatters from glass to glass by 0.6 to 1.2 V, depending on the layer, so only the mean of many is a prediction. A state's shares are as the DFT code divides it among the atoms, and another division would give other shares.", "zero_of_the_shifts": "The blank only adds HfO₂ to HfO₂, which should shift nothing, yet its vacuum step lies 0.26 ± 0.05 V from that of the stack with no layer, for an unknown cause. So the zero of these shifts is unsure by about that much, and those from the blank were mostly more negative than the measured ones. This layer's mean shift is negative from the blank and positive from the stack with no layer, so the calculation doesn't show which way it moves a threshold.", "threshold_shift_of_all_cells_V": {"mean": -0.106, "standard_error": 0.069, "cells": 125, "mean_from_the_stack_with_no_layer": 0.149}, "r2SCAN": {"vacuum_step_hafnia_less_silica_eV": -2.318, "slab_gap_eV": 3.093, "highest_filled_state_shares": {"O": 0.95, "Si": 0.02, "Hf": 0.0, "Sn": 0.01, "In": 0.02}, "lowest_empty_state_shares": {"O": 0.58, "Si": 0.03, "Hf": 0.05, "Sn": 0.18, "In": 0.16}, "threshold_shift_V": 0.729, "largest_force_left_eV_per_angstrom": 0.839, "dopants": {"In": {"effective_coordination_number": 4.53, "oxygen_bond_angstrom": 2.116, "share_of_its_oxygens_on_Si": 0.4, "share_of_its_oxygens_on_Hf": 0.53}, "Sn": {"effective_coordination_number": 4.4, "oxygen_bond_angstrom": 2.003, "share_of_its_oxygens_on_Si": 0.56, "share_of_its_oxygens_on_Hf": 0.31}}, "Si_O_Si_bridges": 40, "oxygens_on_one_Si": 16, "O_O_bonds": 0}, "structure_from_the_learned_potentials": {"cell_angstrom": [10.5, 10.5, 29.0], "elements": "O Si O O Si O O O O O O O Si Si O O Si Si O O Si O O O O O O Si Si O Si Si O Si Si Si O Si O O O Si Si O O O O O Si Si O O Si Si O O O O O O Si O O O O Si O O O O Si O O O O Hf O O Hf O O O O O O O Hf O O O O O O Hf O O O O Hf O O O Hf Hf O O Hf Hf O O O O O O O O Hf O Hf O Hf Hf O Hf O Hf O Hf O Hf Hf O Hf O O Hf O Hf Hf O O Hf O Hf O Sn In O O O O Sn In O Sn Sn O O O In O O In O O O", "tags": "1110101000100111000001001001111110110001010111110001001000010100101100101222221122111122212121221122121111222111111212221222212121112121222112111111111111111111111111", "positions_angstrom": [[2.896, 5.594, 10.311], [0.548, 8.308, 10.979], [0.069, 1.823, 10.507], [10.174, 3.996, 5.241], [5.602, 0.903, 12.017], [6.128, 1.006, 5.719], [5.813, 1.157, 10.409], [4.032, 7.667, 8.342], [0.287, 7.834, 7.557], [8.171, 8.088, 7.906], [5.582, 2.302, 12.864], [9.475, 1.37, 5.632], [5.433, 10.312, 6.613], [3.48, 4.218, 9.615], [9.851, 8.538, 9.902], [9.002, 0.154, 11.61], [9.619, 8.668, 8.307], [2.504, 10.096, 6.875], [2.319, 4.42, 5.619], [2.261, 8.677, 6.073], [0.765, 8.012, 6.012], [6.962, 7.194, 9.954], [1.303, 0.606, 6.502], [10.314, 9.224, 5.402], [8.123, 8.273, 12.231], [5.412, 8.695, 6.296], [7.575, 3.194, 5.543], [0.172, 6.607, 13.618], [4.296, 8.853, 11.956], [4.927, 3.913, 10.229], [6.991, 7.252, 11.582], [9.003, 1.585, 10.852], [10.337, 4.265, 9.796], [4.936, 7.294, 7.038], [2.492, 5.703, 16.781], [0.817, 3.265, 10.623], [6.409, 2.52, 7.845], [6.594, 1.3, 8.906], [6.242, 6.45, 7.485], [2.311, 3.118, 10.024], [8.523, 5.543, 8.465], [8.173, 9.814, 12.701], [10.264, 0.127, 6.286], [8.111, 1.46, 9.498], [0.295, 1.725, 13.943], [4.376, 10.417, 12.429], [5.639, 7.961, 12.152], [6.79, 0.099, 12.828], [9.132, 2.937, 5.949], [0.816, 5.0, 5.873], [6.099, 10.469, 8.096], [1.838, 7.919, 10.07], [6.217, 2.586, 6.22], [9.75, 4.507, 8.339], [0.264, 7.013, 11.976], [9.269, 3.171, 7.554], [0.504, 5.069, 7.471], [4.152, 6.164, 6.162], [0.719, 6.55, 5.309], [4.157, 9.08, 10.374], [3.755, 4.588, 6.392], [9.588, 5.408, 14.06], [2.544, 9.824, 8.467], [3.454, 4.271, 7.956], [0.868, 9.604, 11.866], [7.463, 6.754, 8.478], [2.018, 7.135, 16.257], [8.502, 2.734, 11.924], [3.888, 0.28, 6.472], [4.923, 3.544, 5.894], [3.109, 8.571, 9.302], [9.679, 10.195, 7.749], [0.509, 9.797, 16.748], [2.754, 2.366, 21.739], [0.028, 2.358, 21.934], [4.158, 7.608, 22.229], [2.786, 0.61, 23.69], [8.038, 0.61, 23.69], [10.433, 3.88, 18.43], [9.179, 0.535, 20.05], [0.022, 5.855, 21.938], [8.032, 4.109, 23.705], [1.406, 7.577, 19.599], [9.222, 4.096, 20.097], [6.447, 2.514, 18.101], [3.98, 7.67, 20.025], [9.405, 4.105, 22.229], [2.782, 4.107, 23.7], [0.347, 0.603, 23.749], [6.687, 4.132, 19.918], [2.745, 5.852, 21.742], [6.221, 6.357, 18.813], [7.995, 5.853, 21.744], [7.954, 5.773, 19.56], [8.004, 2.369, 21.744], [0.028, 9.353, 21.93], [6.64, 0.702, 19.768], [5.708, 0.972, 16.157], [1.496, 2.358, 23.322], [8.034, 7.606, 23.695], [3.872, 0.572, 19.988], [5.593, 7.613, 23.759], [2.547, 9.203, 19.702], [10.348, 0.609, 18.263], [1.142, 2.27, 18.04], [1.338, 4.042, 19.931], [4.158, 4.109, 22.229], [6.746, 2.361, 23.326], [5.274, 9.357, 21.937], [8.823, 5.094, 17.74], [1.243, 5.243, 17.708], [3.209, 4.677, 15.832], [8.668, 7.629, 19.975], [3.882, 4.179, 20.084], [1.61, 5.903, 13.806], [0.343, 7.606, 23.754], [7.929, 5.143, 15.792], [5.598, 0.609, 23.752], [9.41, 7.604, 22.226], [5.591, 4.109, 23.758], [7.788, 9.479, 19.549], [4.164, 0.611, 22.225], [2.782, 7.606, 23.696], [6.742, 5.858, 23.329], [5.279, 2.362, 21.936], [5.275, 4.17, 18.458], [5.271, 5.861, 21.943], [7.772, 2.375, 19.632], [2.752, 9.356, 21.741], [4.964, 7.662, 17.987], [2.361, 5.812, 19.717], [6.099, 9.26, 18.362], [1.494, 9.353, 23.321], [1.338, 0.332, 19.582], [8.004, 9.356, 21.742], [2.573, 2.263, 19.572], [0.34, 4.105, 23.755], [9.415, 0.605, 22.224], [6.744, 9.358, 23.323], [3.97, 2.468, 18.153], [8.012, 7.082, 15.86], [1.49, 5.853, 23.326], [8.761, 9.751, 17.808], [5.312, 0.837, 18.107], [3.399, 9.315, 17.764], [2.259, 9.025, 16.117], [6.464, 2.379, 14.902], [0.789, 3.85, 12.142], [6.448, 4.446, 14.317], [6.139, 4.789, 16.727], [8.536, 3.185, 15.052], [0.538, 10.329, 13.638], [5.861, 4.262, 12.056], [2.294, 10.071, 14.512], [9.772, 3.346, 13.416], [2.69, 6.072, 12.19], [3.617, 5.89, 18.058], [9.147, 2.268, 18.12], [0.077, 8.0, 14.469], [4.837, 5.639, 14.98], [4.816, 7.412, 16.066], [7.232, 5.766, 12.078], [9.189, 8.71, 15.971], [4.28, 5.275, 13.0], [8.997, 9.979, 14.133], [3.109, 7.985, 12.599]]}, "structure_after_r2SCAN": {"cell_angstrom": [10.5, 10.5, 29.0], "elements": "O Si O O Si O O O O O O O Si Si O O Si Si O O Si O O O O O O Si Si O Si Si O Si Si Si O Si O O O Si Si O O O O O Si Si O O Si Si O O O O O O Si O O O O Si O O O O Si O O O O Hf O O Hf O O O O O O O Hf O O O O O O Hf O O O O Hf O O O Hf Hf O O Hf Hf O O O O O O O O Hf O Hf O Hf Hf O Hf O Hf O Hf O Hf Hf O Hf O O Hf O Hf Hf O O Hf O Hf O Sn In O O O O Sn In O Sn Sn O O O In O O In O O O", "tags": "1110101000100111000001001001111110110001010111110001001000010100101100101222221122111122212121221122121111222111111212221222212121112121222112111111111111111111111111", "positions_angstrom": [[2.904, 5.516, 10.196], [0.536, 8.23, 10.955], [0.106, 1.714, 10.383], [10.174, 3.996, 5.241], [5.629, 0.809, 11.964], [6.128, 1.006, 5.719], [5.83, 1.086, 10.381], [4.032, 7.667, 8.342], [0.287, 7.834, 7.557], [8.171, 8.088, 7.906], [5.544, 2.214, 12.761], [9.475, 1.37, 5.632], [5.433, 10.312, 6.613], [3.509, 4.127, 9.567], [9.853, 8.503, 9.888], [8.97, 0.04, 11.429], [9.619, 8.668, 8.307], [2.504, 10.096, 6.875], [2.319, 4.42, 5.619], [2.261, 8.677, 6.073], [0.765, 8.012, 6.012], [6.951, 7.135, 9.966], [1.303, 0.606, 6.502], [10.314, 9.224, 5.402], [8.138, 8.212, 12.209], [5.412, 8.695, 6.296], [7.575, 3.194, 5.543], [0.171, 6.393, 13.392], [4.321, 8.763, 11.95], [4.965, 3.813, 10.154], [7.01, 7.184, 11.586], [9.046, 1.489, 10.742], [10.358, 4.196, 9.779], [4.936, 7.294, 7.038], [2.408, 5.56, 16.438], [0.86, 3.148, 10.518], [6.409, 2.52, 7.845], [6.594, 1.3, 8.906], [6.242, 6.45, 7.485], [2.356, 3.009, 9.935], [8.523, 5.543, 8.465], [8.243, 9.768, 12.617], [10.264, 0.127, 6.286], [8.119, 1.459, 9.424], [0.468, 1.574, 13.896], [4.457, 10.308, 12.43], [5.666, 7.892, 12.164], [6.885, 0.125, 12.831], [9.132, 2.937, 5.949], [0.816, 5.0, 5.873], [6.099, 10.469, 8.096], [1.864, 7.889, 10.077], [6.217, 2.586, 6.22], [9.75, 4.507, 8.339], [0.262, 6.804, 11.774], [9.269, 3.171, 7.554], [0.504, 5.069, 7.471], [4.152, 6.164, 6.162], [0.719, 6.55, 5.309], [4.163, 9.025, 10.38], [3.755, 4.588, 6.392], [9.631, 5.189, 13.901], [2.544, 9.824, 8.467], [3.454, 4.271, 7.956], [0.773, 9.446, 11.966], [7.463, 6.754, 8.478], [1.777, 7.02, 16.147], [8.569, 2.609, 11.857], [3.888, 0.28, 6.472], [4.923, 3.544, 5.894], [3.107, 8.566, 9.29], [9.679, 10.195, 7.749], [0.638, 9.761, 16.035], [2.784, 2.083, 21.289], [0.059, 2.075, 21.483], [4.189, 7.324, 21.779], [2.817, 0.326, 23.24], [8.068, 0.327, 23.24], [10.425, 3.569, 17.988], [9.208, 0.265, 19.596], [0.052, 5.571, 21.488], [8.062, 3.826, 23.254], [1.465, 7.287, 19.234], [9.235, 3.785, 19.655], [6.457, 2.288, 17.558], [4.068, 7.491, 19.585], [9.435, 3.822, 21.779], [2.812, 3.823, 23.249], [0.378, 0.32, 23.298], [6.699, 3.871, 19.419], [2.776, 5.569, 21.292], [6.322, 6.339, 18.736], [8.026, 5.569, 21.293], [8.016, 5.539, 19.167], [8.035, 2.085, 21.293], [0.059, 9.07, 21.48], [6.674, 0.442, 19.272], [5.79, 0.563, 15.767], [1.526, 2.074, 22.871], [8.065, 7.322, 23.244], [3.89, 0.307, 19.605], [5.624, 7.329, 23.309], [2.571, 8.927, 19.269], [10.437, 0.342, 17.716], [1.183, 2.024, 17.568], [1.318, 3.698, 19.525], [4.188, 3.826, 21.778], [6.777, 2.077, 22.876], [5.305, 9.074, 21.487], [8.822, 4.838, 17.336], [1.214, 4.967, 17.358], [3.135, 4.544, 15.48], [8.835, 7.354, 19.588], [3.876, 3.913, 19.625], [1.633, 5.754, 13.635], [0.374, 7.323, 23.304], [7.918, 4.975, 15.453], [5.628, 0.326, 23.301], [9.44, 7.32, 21.776], [5.621, 3.826, 23.308], [7.871, 9.185, 19.135], [4.194, 0.328, 21.775], [2.813, 7.322, 23.246], [6.772, 5.575, 22.879], [5.31, 2.078, 21.486], [5.243, 3.87, 18.032], [5.302, 5.577, 21.492], [7.786, 2.109, 19.142], [2.783, 9.073, 21.29], [5.038, 7.382, 17.702], [2.306, 5.472, 19.306], [6.2, 8.979, 17.917], [1.525, 9.07, 22.871], [1.369, 0.055, 19.084], [8.035, 9.073, 21.292], [2.576, 1.947, 19.125], [0.371, 3.821, 23.305], [9.445, 0.322, 21.774], [6.775, 9.074, 22.873], [3.988, 2.156, 17.728], [7.919, 6.899, 15.46], [1.521, 5.57, 22.875], [8.922, 9.386, 17.449], [5.33, 0.495, 17.667], [3.547, 9.177, 17.43], [2.724, 8.659, 15.656], [6.654, 1.994, 14.609], [0.884, 3.677, 12.053], [6.422, 4.163, 14.24], [6.003, 5.047, 16.552], [8.588, 2.958, 14.849], [0.671, 10.145, 13.811], [5.943, 4.129, 11.938], [2.613, 9.927, 14.242], [9.911, 3.115, 13.303], [2.715, 6.0, 12.042], [3.574, 5.7, 17.69], [9.163, 1.958, 17.646], [0.055, 7.79, 14.189], [4.814, 5.486, 14.739], [4.5, 7.42, 15.663], [7.246, 5.702, 12.118], [9.239, 8.417, 15.644], [4.353, 5.215, 12.771], [9.059, 9.92, 14.04], [3.145, 7.867, 12.59]]}, "run_times": ["melt and quench of 2 cells with the learned potential PET-MAD, 64 runs (166 atoms): 2,500 to 6,075 s each on 4 vCPUs (AMD EPYC, Intel Xeon).", "r²SCAN relaxation, 127 runs (166 atoms): 131 to 1,155 s each on 16 vCPUs (AMD EPYC, Intel Xeon).", "HSE06 single point, 4 runs (166 atoms): 437 to 1,219 s each on 16 vCPUs (AMD EPYC, Intel Xeon)."]}